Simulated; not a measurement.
{"formula": "Mn5Si3O12", "space_group": "I4_1/a", "property": "relaxed structure and formation energy", "method": {"name": "r²SCAN+U (U = 1.7 eV on Mn)", "program": "dft", "known_error": "On oxides and halides with a U in our tests, it missed measured formation enthalpies by 0.03 eV per atom and volumes by 1% on average. Its competing phases and elements may have used any of our builds. Put on one zero, their energies agreed within 0.13 meV per atom in nine of ten, but about one magnetic run in fifty ended in another state."}, "notes": ["A learned potential took the relaxation's first steps, and DFT finished it. No distortion of lower symmetry was looked for, except any that an order of spins or orbitals brings, so the crystal may be unstable against one.", "The hull is built from a list of measured and predicted phases of these elements, in the same method. Most of those were relaxed by a learned potential and then loosely by DFT, which in a few left the potential's cell as it was.", "The energies of the metals with a U, and of O₂, F₂ and Cl₂, each have a shift that is fitted to measured formation enthalpies.", "A label such as Mn1 counts that element's sites, in the structure's order.", "The measured crystal that matches it was made under high pressure, and may be only metastable at normal pressure.", "The formation energy is relative to Mn's fitted energy, diamond Si and O₂'s fitted energy.", "In our tests on oxides of divalent Mn or Ni, the gap in r²SCAN with a U was mostly too narrow, by up to 1.8 eV.", "r²SCAN+U can choose the wrong magnetic order, or give one to a crystal that really has none.", "With a U, an order of the d orbitals can distort a crystal far more than it really does."], "caution": "Some of these results are doubtful; see the notes after them.", "values": {"formation_energy_eV_per_atom": -2.509, "energy_above_hull_meV_per_atom": 40, "band_gap_eV": 1.29, "gap_is_direct": true, "least_direct_gap_eV": 1.29, "density_g_per_cm3": 4.41, "volume_Å3_per_atom": 10.37, "magnetic_order": "ferromagnetic", "kind_of_order_is_decided_in_this_method": false, "net_moment_μB_per_formula_unit": 23.0, "dimensions_of_bonding": 3, "is_polar": false, "nearest_neighbours_Å": {"Si–O": 1.63, "Mn–O": 1.89}, "neighbours": {"Mn1 and Mn2": "6 O at 1.89 to 2.15 Å [MnO₆ octahedron, uneven bonds, angles 87 to 93°]", "Mn3 and Mn4": "8 O at 2.22 to 2.52 Å", "Si1, Si2 and Si3": "4 O at 1.63 to 1.65 Å [SiO₄ tetrahedron, angles 100 to 116°]", "O1 and O6": "1 Si at 1.63 Å and 3 Mn at 2.15 to 2.46 Å", "O2, O3, O4 and O5": "1 Si at 1.64 to 1.65 Å and 3 Mn (1 at 1.89 to 2.01 and 2 at 2.30 to 2.52 Å)"}, "shortest_distances_of_other_pairs_Å": {"Mn–Si": 2.94, "Mn–Mn": 3.28, "Si–Si": 3.61}, "lowest_mixture_of_other_formulas": [{"formula": "MnSiO3", "space_group": "P-1", "share_of_atoms": 0.667, "formation_energy_eV_per_atom": -2.711, "structure_is_from": "the Materials Project"}, {"formula": "Mn7SiO12", "space_group": "I4_1/acd", "share_of_atoms": 0.333, "formation_energy_eV_per_atom": -2.225}], "energy_above_that_mixture_meV_per_atom": 40}, "measured": ["Measured at 298 K, in space group Ia-3d: a = 11.801 Å (Arlt et al., Physics and Chemistry of Minerals, 1998; COD 9006585). That crystal was made under high pressure. The relaxed volume is 1.0% larger. The relaxed crystal is less symmetric than the measured one: its cell's shape differs by strains of up to 0.5%, and its atoms are displaced by up to 0.19 Å.", "Measured on Mn5Si3O12 (Ia-3d): volume 10.40 Å³/atom (diffraction)."], "structure": {"origin_choice": 2, "cell": {"a": 11.811, "c": 11.895}, "sites": [["Mn", "8c", 0, 0, 0], ["Mn", "8d", 0, 0, 0.5], ["Mn", "8e", 0, 0.25, 0.3722], ["Mn", "16f", 0.126, 0.0019, 0.7512], ["Si", "4a", 0, 0.25, 0.125], ["Si", "4b", 0, 0.25, 0.625], ["Si", "16f", 0.1244, 0.4956, 0.7598], ["O", "16f", 0.035, 0.0495, 0.33], ["O", "16f", 0.0362, 0.4421, 0.8535], ["O", "16f", 0.0466, 0.153, 0.0385], ["O", "16f", 0.0532, 0.3426, 0.5354], ["O", "16f", 0.1485, 0.0409, 0.5444], ["O", "16f", 0.1677, 0.4676, 0.0624]], "relaxed_in": "r²SCAN+U (U = 1.7 eV on Mn)", "before_relaxation": {"source": "a measured one from the Crystallography Open Database", "space_group": "Ia-3d", "cell": {"a": 11.801}, "sites": [["Mn", "16a", 0, 0, 0], ["Mn", "24c", 0.125, 0, 0.25], ["Si", "24d", 0.375, 0, 0.25], ["O", "96h", 0.0362, 0.0516, 0.6569]]}}, "notes_on_the_results": {"notes": ["The crystal's relaxation began in space group Ia-3d with 80 atoms in the primitive cell, and didn't keep that symmetry.", "Through their 6 O, Mn1 and Mn2 each share edges with 6 Mn, and corners with 6 Si. Through their 8 O, Mn3 and Mn4 each share edges with 8 Mn and 2 Si, and corners with 4 Si. Through its 4 O, each Si shares edges with 2 Mn, and corners with 8 Mn.", "No other structure of this formula was found to lie lower.", "The magnetic order is undecided, since the lowest states are too close to rank with confidence.", "The gap depends on the order: in r²SCAN+U and on the same k-points, another state, with opposed spins and no net moment, has a gap that is 0.17 eV wider.", "Occupations of the d shells' natural orbitals, out of 1 for each spin, with U = 1.7 eV on Mn: Mn1, majority 1.00 × 3, 0.99, 0.43 and minority 0.23, 0.15, 0.07, 0.06, 0.05; Mn2, majority 1.00 × 3, 0.99, 0.43 and minority 0.23, 0.15, 0.08, 0.06, 0.05; Mn3, majority 1.00 × 4, 0.99 and minority 0.07, 0.06, 0.05, 0.03, 0.01; Mn4, majority 1.00 × 4, 0.99 and minority 0.07, 0.06, 0.05, 0.03, 0.01.", "The electrons with a U may settle in several states, and this is the lowest that a search found in this cell. The orbitals with a U have less symmetry than the starting structure, and the atoms were free to follow.", "The band gap is direct, at Γ. Both edges of the gap belong to the majority spin."]}, "run_times": {"relaxation_and_ground_state": ["The learned potential PET-OMat, first guess at the structure, which DFT may not use (80 atoms): 8 s on 4 vCPUs (Intel Xeon).", "r²SCAN+U single point (80 atoms, 3×3×3 k-mesh, spin-polarised): 36 s on 16 vCPUs (AMD EPYC).", "r²SCAN+U search for the lowest filling of the orbitals (80 atoms, 2×2×2 k-mesh, spin-polarised, light settings): 19 min on 32 vCPUs (Intel Xeon).", "r²SCAN+U search for the lowest filling of the orbitals, 2 runs (80 atoms, 4 k-points, spin-polarised, light settings): 2.6 to 3.2 min each on 4 vCPUs.", "r²SCAN+U single point, 96 runs (spin-polarised): from 13 s (80 atoms, 2×2×2 k-mesh, light settings) to 97 s (80 atoms, 4×4×4 k-mesh) on 16 vCPUs, summing to 51 min.", "r²SCAN+U relaxation, 2 runs (80 atoms, spin-polarised, 9 steps): 60 s (16 k-points) and 64 s (3×3×3 k-mesh) on 16 vCPUs (AMD EPYC).", "r²SCAN+U single point with band energies, 2 runs (80 atoms, 4×4×4 k-mesh, spin-polarised): 49 s (bands at 3 k-points) and 82 s (bands at 14 k-points) on 16 vCPUs (AMD EPYC).", "Together these used 26 vCPU-hours."]}}